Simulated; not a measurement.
{"formula": "VMoRu2", "space_group": "P4/mmm", "property": "optical response and colour of a metal", "method": {"name": "r²SCAN", "program": "dft", "known_error": "In our tests on 21 metals, its reflectance near 633 nm missed the measured one by 4 percentage points in the median, but by 19 to 28 in copper, TiN and AuAl₂, and in an earlier test by 38 in VN."}, "notes": ["The spectrum is that of independent particles, without local fields or spin–orbit coupling. The free electrons' damping isn't calculated, but taken as 0.1 eV. The transitions between bands are smeared by 0.1 eV, and their lifetimes, which would smooth peaks and dips, are left out.", "A reflectance is a flat surface's at normal incidence, and the colour is that of its mirror reflection in daylight. They and ε are means over polarisations. The film is free-standing and has that mean ε, and the sunlight is AM1.5G. The sphere is far smaller than the wavelength, and a value for a range is a mean over photon energy. The dip is the lowest clear local minimum from 390 to 750 nm, and its place is only rough.", "The lowest plasmon is taken as the first energy at which ε₁ rises through zero with an ε₂ under 2, or under 5 if that zero is sharp. The strongest peak of energy loss can lie far higher. Over 8 eV ε₁ often grazes zero, so the plasmon can be many eV wide, and another zero could have counted. Its energy hasn't been tested against measurement."], "values": {"unscreened_plasma_energy_of_free_electrons_eV": 5.18, "least_unscreened_plasma_energy_over_polarisations_eV": 3.68, "polarisation_of_plasmon_and_onset": "across c", "lowest_plasmon_eV": 10.62, "interband_onset_eV": null, "reflectance_percent": {"450 nm": 63, "550 nm": 64, "633 nm": 65, "650 nm": 66}, "permittivity_at_633_nm": {"ε1": -1.2, "ε2": 41}, "dip_in_reflectance": {"wavelength_nm": 520, "reflectance_percent": 63}, "interband_ε2": {"0.5 eV": 53, "0.75 eV": 50, "1 eV": 58, "1.25 eV": 77, "1.5 eV": 56, "2 eV": 40, "3 eV": 35, "5 eV": 12}, "plasmonic_quality_−ε1/ε2_at_633_nm": 0.03, "colour_CIELAB": {"L*": 84, "a*": 1, "b*": 0, "C*": 1}, "sunlight_absorbed_by_an_opaque_piece_percent": 33, "daylight_through_a_10_nm_film_percent": 10, "width_of_hyperbolic_range_eV": 0.0, "absorption_of_a_small_sphere_in_water_um2_per_um3": {"400 to 700 nm": 7.0, "700 to 1350 nm": 2.2}, "mean_interband_ε2_from_800_to_2500_nm": 60}, "structure": {"cell": {"a": 2.875, "c": 6.796}, "sites": [["V", "1a", 0, 0, 0], ["Mo", "1b", 0, 0, 0.5], ["Ru", "2h", 0.5, 0.5, 0.2182]], "relaxed_in": "r²SCAN", "starting_structure": "a calculated one from the Alexandria database"}, "ground_state": {"method": "r²SCAN", "program": "dft", "energy_above_hull_meV_per_atom": 80, "magnetic_order": "none"}, "notes_on_the_results": {"notes": ["The free electrons' plasma energy is 5.18 eV (5.8 across c and 3.7 along c). The plasmon is given for light polarised across c, where the crystal conducts best. That polarisation's ε₁ first rises through zero at 0.80 eV, but with an ε₂ of 59 that is too damped to count as a plasmon. The lowest zero that is sharp, or has little loss, is the plasmon at 10.62 eV.", "Up to 8 eV, the mean ε₂ of the transitions between bands has a local peak of 80 at 1.2 eV. For light polarised across c, the ε₂ of the transitions between bands is already over 1 at 0.3 eV, the lowest energy that is looked at, so no onset is given. A clear window, in which it stays under 1 just above the plasmon, is looked for only where the plasmon lies under 5 eV.", "At 633 nm, by axis, ε is −4.2 + 42i across c and 4.7 + 40i along c. Depending on the polarisation, it reflects 66% across c and 62% along c, a contrast of 4 points.", "The absorption of a small sphere of it in water has no strong, clear peak between 0.5 and 5 eV, but rises to 32 μm² per μm³ by 5 eV. The sphere's plasmon needs ε₁ near −3.5 and a small ε₂.", "From 1.33 eV to 2.67 eV, ε₁ is negative for one polarisation and positive for another, and that is the widest of several such stretches. But to count as hyperbolic it has to be larger in size than ε₂ in both, and no such range is 0.05 eV wide. Within that stretch it comes nearest at 1.94 eV, where ε is −4.4 + 42i across c and 4.2 + 40i along c."]}, "run_times": {"this_property": ["r²SCAN single point with independent-particle optics (4 atoms, 1,024 k-points, 70 bands, k·p interpolation between the k-points): 55 s on 4 vCPUs (Intel Xeon)."]}}